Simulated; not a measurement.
{"formula": "NiPu2HfS5", "space_group": "Cmc2_1", "property": "electric field gradients and quadrupole couplings", "method": {"name": "r²SCAN", "program": "our DFT code", "known_error": "In our tests on 74 crystals, none a known magnet or with a U, 83 quadrupole couplings lay typically 10% from the measured ones, but small ones can be far off, and in four salts with nearly degenerate d orbitals Fe's Mössbauer splittings were mostly 1.6 to 3 times too large."}, "notes": ["The gradients are for atoms at rest. Vzz is the tensor's principal value of largest size. A coupling is the size of eQVzz/h, for the isotope's tabulated quadrupole moment Q (Stone, IAEA, INDC(NDS)-0833, 2021). A site's number counts its element's sites in the structure's order.", "Spin–orbit coupling is left out, which can move the gradients at and beside Pu and Hf. In our tests it moved some heavy elements' by next to nothing, and Bi's in Bi₂Se₃ by over half.", "The gradient at Ni is less sure than the known error says. In our repeats of gradients over 0.3 × 10²¹ V/m² that passed our other checks, our DFT code's and VASP's sizes differed by over a quarter at 17 of 48 sites of Ni and 12 of 44 of Ir, against 4% of all others.", "The gradients are those of the magnetic state, whose order, uneven filling of the orbitals or slight distortion can give a site a gradient or an asymmetry that the structure's symmetry forbids. Where it makes a site's atoms differ, the largest is given. An NQR line leaves out the hyperfine field of that order, which would split it.", "The remaining notes are on the crystal's structure and ground state.", "A partly filled 5f shell has several states in r²SCAN, and a calculation can end in one that is up to 0.1 eV per atom above the lowest, with another gap and another ranking of the magnetic orders. In our tests, r²SCAN's volumes for metals with moments on plutonium ran from 6% too small to 10% too large.", "The ground state's moments on plutonium are the spins alone, without the orbital moments that spin–orbit coupling brings. The real moments on plutonium, and their order, may be quite different, and in many such metals they vanish.", "DFT can miss strong correlation in the 5f bands of plutonium, so the real states at the Fermi level may be quite different.", "r²SCAN can give a metal moments that are too large, or that the real one lacks, and can choose the wrong order."], "caution": "Some of these results are doubtful; see the notes after them.", "structure": {"cell": {"a": 3.726, "b": 16.196, "c": 11.588}, "sites": [["Ni", "4a", 0, 0.0638, 0], ["Pu", "4a", 0, 0.3789, 0.2782], ["Pu", "4a", 0, 0.394, 0.9263], ["Hf", "4a", 0, 0.3235, 0.5993], ["S", "4a", 0, 0.0003, 0.8328], ["S", "4a", 0, 0.1612, 0.5992], ["S", "4a", 0, 0.1943, 0.2551], ["S", "4a", 0, 0.1949, 0.9464], ["S", "4a", 0, 0.4762, 0.5985]], "relaxed_in": "r²SCAN", "starting_structure": "a calculated one from the Alexandria database"}, "values": {"sites": {"Ni": {"Vzz_1e21_V_per_m2": 2.57, "asymmetry": 0.37, "isotope": "61Ni", "quadrupole_coupling_size_MHz": 10.1, "highest_NQR_line_MHz": 5.16}, "Pu1": {"Vzz_1e21_V_per_m2": null}, "Pu2": {"Vzz_1e21_V_per_m2": null}, "Hf": {"Vzz_1e21_V_per_m2": -11.4, "asymmetry": 0.65, "isotope": "177Hf", "quadrupole_coupling_size_MHz": 932, "highest_NQR_line_MHz": 191}, "S1": {"Vzz_1e21_V_per_m2": 3.37, "asymmetry": 0.27, "Vzz_axis": "at 12° to its shortest bond (to Ni)", "isotope": "33S", "quadrupole_coupling_size_MHz": 5.66, "highest_NQR_line_MHz": 2.86}, "S2": {"Vzz_1e21_V_per_m2": 1.34, "asymmetry": 0.4, "Vzz_axis": "at 76° to its shortest bond (to Hf)", "isotope": "33S", "quadrupole_coupling_size_MHz": 2.25, "highest_NQR_line_MHz": 1.15}, "S3": {"Vzz_1e21_V_per_m2": -3.13, "asymmetry": 0.21, "Vzz_axis": "at 75° to its shortest bond (to Hf)", "isotope": "33S", "quadrupole_coupling_size_MHz": 5.26, "highest_NQR_line_MHz": 2.65}, "S4": {"Vzz_1e21_V_per_m2": 3.05, "asymmetry": 0.56, "Vzz_axis": "towards a neighbouring Ni", "isotope": "33S", "quadrupole_coupling_size_MHz": 5.12, "highest_NQR_line_MHz": 2.69}, "S5": {"Vzz_1e21_V_per_m2": -3.59, "asymmetry": 0.54, "Vzz_axis": "at 87° to its shortest bond (to Ni)", "isotope": "33S", "quadrupole_coupling_size_MHz": 6.03, "highest_NQR_line_MHz": 3.16}}}, "ground_state": {"method": "r²SCAN", "program": "our DFT code", "energy_above_hull_meV_per_atom": 10, "magnetic_order": "ferrimagnetic", "kind_of_order_is_decided_in_this_method": false}, "notes_on_the_results": {"notes": ["In 10²¹ V/m², Vzz comes out as −23.4 (asymmetry 0.55) at Pu1 and +22.5 (asymmetry 0.64) at Pu2. That isn't given as a value, since the f shell may be partly filled, and this calculation can't be relied on for which of its orbitals are filled.", "By Löwdin's projections, S1's p orbital along the axis of Vzz holds 1.48 electrons, and the two across it 1.50 each on average; S3's p orbital along the axis of Vzz holds 1.59 electrons, and the two across it 1.53 each on average; S5's p orbital along the axis of Vzz holds 1.55 electrons, and the two across it 1.52 each on average. These counts move charge from anions to cations, so they compare only between sites with like neighbours, and to about 0.03 electron. In our tests an imbalance of under 0.2 electron followed the gradient poorly.", "At Ni and Hf, a coarser mesh of k-points may change the gradient by up to a quarter, or by 0.04 × 10²¹ V/m² where it is small.", "The remaining notes are on the crystal's structure and ground state.", "The magnetic order is undecided, since the lowest states are too close to rank with confidence.", "The ground state's bands, in r²SCAN, touch or overlap only slightly, and that functional can close a real gap.", "Spin–orbit coupling takes the ground state's density of states at the Fermi level from 0.09 to 0.22 per eV per atom."]}, "run_times": {"this_property": ["Our DFT code, r²SCAN single point with electric field gradients, 2 runs (18 atoms, spin-polarised): 6.8 min (270 k-points) and 15 min (640 k-points) on 16 vCPUs (Intel Xeon).", "Our DFT code, r²SCAN single point (18 atoms, 324 k-points, spin-polarised): 7.3 min on 16 vCPUs (Intel Xeon).", "Together these used 7.7 vCPU-hours."]}}